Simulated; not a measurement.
{"formula": "LiBa2TcH6", "space_group": "P-3m1", "property": "band gap", "method": {"name": "HSE06, without phonons or spin–orbit coupling, but for the values that name the coupling", "program": "dft", "known_error": "In our tests on 150 semiconductors to which it gave 1 to 4 eV, HSE06 missed the measured gap by 0.3 eV on average, and was up to about 1 eV too narrow in ionic ones."}, "values": {"band_gap_eV": 2.52, "gap_type": "indirect", "valence_top_at": "Γ", "conduction_bottom_at": "M", "least_direct_gap_eV": 2.61, "least_direct_gap_at": "M", "band_gap_with_spin_orbit_eV": 2.5}, "structure": {"cell": {"a": 5.602, "c": 4.904}, "sites": [["Li", "1a", 0, 0, 0], ["Ba", "2d", "1/3", "2/3", 0.2525], ["Tc", "1b", 0, 0, 0.5], ["H", "6i", 0.1514, 0.8486, 0.719]], "relaxed_in": "r²SCAN", "starting_structure": "a calculated one from the Alexandria database"}, "ground_state": {"method": "r²SCAN", "program": "dft", "energy_above_hull_meV_per_atom": 0, "band_gap_eV": 1.7, "magnetic_order": "none"}, "notes_on_the_results": {"notes": ["The gap with spin–orbit coupling is HSE06's, less the 0.02 eV that the coupling takes from the gap in r²SCAN on this structure."]}, "run_times": {"this_property": ["HSE06 single point with band energies (10 atoms, 80 k-points, bands at 4 k-points): 13 s on 16 vCPUs (Intel Xeon).", "r²SCAN+SOC single point with band energies (10 atoms, 80 k-points, with a search for the band edges over many further k-points): 4 s on 16 vCPUs (Intel Xeon).", "Together these used 4.5 vCPU-minutes.", "Of these, the runs added for a study of the band edges with spin–orbit coupling (methods run: r²SCAN+SOC) used 64 vCPU-seconds.", "A calculation may also rest on runs that weren't added for it."]}}